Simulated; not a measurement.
{"formula": "Li3Ca2PaS6", "space_group": "C2/m", "property": "spin–orbit splittings at the band edges", "method": {"name": "r²SCAN with spin–orbit coupling", "program": "dft", "known_error": "In our tests on 11 semiconductors with no atom heavier than tellurium, r²SCAN's split-off energies were typically 5% under the measured ones (in Carrier and Wei, arXiv:cond-mat/0403409), while its gaps are usually too narrow, and its spin splittings have had only one test against measurement (Sakano et al., arXiv:1205.3005)."}, "notes": ["The bands, and so the gap, were made self-consistent with spin–orbit coupling, with no atom moved.", "The crystal has an inversion, which with time reversal keeps every level twofold, so no band's spins are split.", "Coordinates of k are in the reciprocal axes of the conventional cell.", "The remaining notes are on the crystal's structure and ground state.", "Few compounds of Pa have been made, so a missing competing phase is likelier than usual.", "The gap in r²SCAN is typically 20 to 30% too narrow, by our tests."], "structure": {"cell": {"a": 6.841, "b": 11.918, "c": 6.55, "beta": 110.07}, "sites": [["Li", "2a", 0, 0, 0], ["Li", "4g", 0, 0.346, 0], ["Ca", "4h", 0, 0.168, 0.5], ["Pa", "2d", 0, 0.5, 0.5], ["S", "4i", 0.2634, 0, 0.7461], ["S", "8j", 0.2394, 0.3429, 0.7519]], "relaxed_in": "r²SCAN", "starting_structure": "a calculated one from the Alexandria database"}, "values": {"r²SCAN_gap_without_the_coupling_eV": 2.37, "r²SCAN_gap_with_the_coupling_eV": 2.27, "valence_top_at": "near k = (0.06, 1, −0.43)", "conduction_bottom_at": "zone-boundary point k = (0, 1, 0.5)", "valence_spin_splitting_meV": 0, "valence_spin_splitting_coefficient_α_eV_Å": 0, "conduction_spin_splitting_meV": 0, "conduction_spin_splitting_coefficient_α_eV_Å": 0}, "ground_state": {"method": "r²SCAN", "program": "dft", "energy_above_hull_meV_per_atom": 0, "magnetic_order": "none"}, "notes_on_the_results": {"notes": ["Without the coupling, neither edge is a threefold level that lies clear of the other bands, so no split-off energy is given."]}, "run_times": {"this_property": ["r²SCAN+SOC single point with band energies (12 atoms, 36 k-points, with a search for the band edges over many further k-points): 8 s on 16 vCPUs (AMD EPYC)."]}}